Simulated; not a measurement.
{"formula": "LiLa4AgO8", "space_group": "Cmmm", "property": "relaxed structure and formation energy", "method": {"name": "r²SCAN", "program": "dft", "known_error": "On oxides and halides in our tests, it missed measured formation enthalpies by 0.07 eV per atom and volumes by 1% on average. Its competing phases and elements may have used any of our builds. Put on one zero, their energies agreed within 0.13 meV per atom in nine of ten, but about one magnetic run in fifty ended in another state."}, "notes": ["A learned potential took the relaxation's first steps, and DFT finished it. No distortion of lower symmetry was looked for, except any that an order of spins or orbitals brings, so the crystal may be unstable against one.", "The hull is built from a list of measured and predicted phases of these elements, in the same method. Most of those were relaxed by a learned potential and then loosely by DFT, which in a few left the potential's cell as it was.", "In our tests the cohesive energies of 22 transition metals missed by 0.4 eV per atom on average, and a compound carries its elements' errors in proportion.", "A label such as La1 counts that element's sites, in the structure's order.", "The formation energy is relative to bcc Li, fcc Ag, double hcp La and O₂ molecules.", "Our list of phases has no other structure of this formula, so none was compared.", "In our tests on oxides and fluorides of Cu or Ag that is beyond divalent, the gap in r²SCAN was typically 45 to 65% narrower than HSE06's, which may itself be too wide."], "values": {"formation_energy_eV_per_atom": -2.937, "energy_above_hull_meV_per_atom": 0, "cohesive_energy_eV_per_atom": 6.0, "band_gap_eV": 1.13, "gap_is_direct": false, "least_direct_gap_eV": 1.35, "density_g_per_cm3": 6.43, "volume_Å3_per_atom": 14.72, "magnetic_order": "none", "dimensions_of_bonding": 3, "is_polar": false, "nearest_neighbours_Å": {"Ag–O": 2.01, "Li–O": 2.06, "La–O": 2.39}, "neighbours": {"Li": "4 O at 2.06 Å [LiO₄ square]", "Ag": "4 O at 2.01 Å [AgO₄ square]", "La1": "8 O (4 at 2.39 and 4 at 2.75 Å) [LaO₈ cube]", "La2": "8 O (4 at 2.39 and 4 at 2.75 Å) [LaO₈ cube]", "O1": "4 La at 2.39 Å", "O2": "1 Ag at 2.01 Å, 1 Li at 2.06 Å and 4 La at 2.75 Å"}, "shortest_distances_of_other_pairs_Å": {"Li–La": 3.42, "Ag–La": 3.42, "La–La": 3.7}, "lowest_mixture_of_other_formulas": [{"formula": "La3AgO6", "space_group": "P-1", "share_of_atoms": 0.476, "formation_energy_eV_per_atom": -2.861, "structure_is_from": "OQMD"}, {"formula": "La2O3", "space_group": "P-3m1", "share_of_atoms": 0.357, "formation_energy_eV_per_atom": -3.683, "structure_is_from": "the Materials Project"}, {"formula": "Li3AgO3", "space_group": "P4_2/mnm", "share_of_atoms": 0.167, "formation_energy_eV_per_atom": -1.434, "structure_is_by_analogy": true}], "energy_above_that_mixture_meV_per_atom": -20}, "structure": {"cell": {"a": 5.754, "b": 12.448, "c": 5.754}, "sites": [["Li", "2a", 0, 0, 0], ["Ag", "2c", 0.5, 0, 0.5], ["La", "4i", 0, 0.3513, 0], ["La", "4j", 0, 0.149, 0.5], ["O", "8m", 0.25, 0.25, 0.2496], ["O", "8o", 0.2529, 0, 0.253]], "relaxed_in": "r²SCAN", "before_relaxation": {"source": "a calculated one, made by putting other elements into a structure from the Materials Project or the Crystallography Open Database and relaxing it with the learned potential PET-OMat", "space_group": "Cmmm", "cell": {"a": 5.779, "b": 12.505, "c": 5.78}, "sites": [["Li", "2a", 0, 0, 0], ["Ag", "2c", 0.5, 0, 0.5], ["La", "4i", 0, 0.3504, 0], ["La", "4j", 0, 0.1498, 0.5], ["O", "8m", 0.25, 0.25, 0.2493], ["O", "8o", 0.2517, 0, 0.2524]]}}, "notes_on_the_results": {"notes": ["Through its 4 O, Li shares edges with 8 La, and corners with 4 Ag. Through its 4 O, Ag shares edges with 8 La, and corners with 4 Li. Through its 8 O, each La shares a face with 1 La, edges with 2 Li, 2 Ag and 8 La, and corners with 4 La.", "The relaxed crystal is itself among the listed phases, one built by analogy with a form of LiLa₄AuO₈.", "No moments survive from a start with parallel spins.", "The band gap is indirect, from the zone-boundary point k = (0, 0, 0.5) to the zone-boundary point k = (0.5, 0.5, 0.5). The least direct gap lies at a point near k = (0.56, 0.02, 0.45). Here k is in the reciprocal axes of the conventional cell."]}, "run_times": {"relaxation_and_ground_state": ["The learned potential PET-MAD, first guess at the structure, which DFT may not use (14 atoms): 11 s on 4 vCPUs (AMD EPYC).", "r²SCAN single point, 2 runs (14 atoms): 24 s (48 k-points, spin-polarised) and 25 s (200 k-points) on 4 vCPUs (Intel Xeon).", "r²SCAN relaxation (14 atoms, 48 k-points, 5 steps): 19 s on 4 vCPUs (Intel Xeon).", "r²SCAN single point with band energies (14 atoms, 48 k-points, bands at 77 k-points): 9 s on 16 vCPUs (Intel Xeon).", "r²SCAN single point with band energies, 3 runs (14 atoms, 48 k-points): from 15 s (bands at 15 k-points) to 21 s (bands at 29 k-points) on 4 vCPUs (Intel Xeon), summing to 53 s.", "Together these used 11 vCPU-minutes."]}}